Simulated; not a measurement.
{"formula": "Ba2PdCu3Sb4", "space_group": "P-4m2", "property": "plasma frequency and Fermi velocity", "method": {"name": "r²SCAN", "program": "The DFT code and BoltzTraP2 26.3.1", "known_error": "In our tests on 28 metals, its plasma frequencies missed the measured ones by 13% in the median and were mostly too high, most of all in the magnets Fe and FeSn, at 1.7 and 2.6 times the measured."}, "notes": ["BoltzTraP2 interpolated the bands from 3780 irreducible k-points. The sums over the Fermi surface are at 300 K, without spin–orbit coupling. The plasma frequency is Drude's, unscreened. All electrons are taken to have one mean free path λ, which isn't calculated. Correlations that make electrons heavier are left out."], "values": {"plasma_frequency_eV": 4.18, "rms_fermi_velocity_1e5_m_per_s": 6.39, "resistivity_times_mean_free_path_1e-16_ohm_m2": 19.6, "lowest_plasma_frequency_eV": 2.54, "highest_plasma_frequency_eV": 4.79, "resistivity_times_mean_free_path_along_best_axis_1e-16_ohm_m2": 15.3, "resistivity_times_mean_free_path_along_worst_axis_1e-16_ohm_m2": 45.6}, "structure": {"cell": {"a": 4.734, "c": 10.652}, "sites": [["Ba", "2g", 0, 0.5, 0.2421], ["Pd", "1a", 0, 0, 0], ["Cu", "1b", 0.5, 0.5, 0], ["Cu", "2g", 0, 0.5, 0.6246], ["Sb", "1c", 0.5, 0.5, 0.5], ["Sb", "1d", 0, 0, 0.5], ["Sb", "2g", 0, 0.5, 0.8746]], "relaxed_in": "r²SCAN", "starting_structure": "a calculated one from the Alexandria database"}, "ground_state": {"method": "r²SCAN", "program": "dft", "energy_above_hull_meV_per_atom": 29, "magnetic_order": "none"}, "notes_on_the_results": {"notes": ["The plasma frequency is 4.79 eV in the ab plane and 2.54 along c, with a root mean square of 4.18. On their own k-mesh, these sums have 0.39 states per eV and atom at the Fermi level.", "The resistivity times λ is 15.3 × 10⁻¹⁶ Ω m² in the ab plane and 45.6 along c, with a harmonic mean of 19.6."]}, "run_times": {"this_property": ["r²SCAN single point with band energies (10 atoms, 196 k-points, bands at 40 k-points): 34 s on 4 vCPUs (AMD EPYC).", "r²SCAN single point with band energies, 14 runs (10 atoms, 196 k-points): from 19 s (bands at 105 k-points) to 57 s (bands at 945 k-points) on 16 vCPUs (AMD EPYC), summing to 9.2 min.", "BoltzTraP2, band interpolation and Boltzmann transport, 5 runs (10 atoms, 6 bands): from 6 s (40 irreducible k-points) to 19 s (1,365 irreducible k-points) on 4 vCPUs (AMD EPYC), summing to 48 s.", "BoltzTraP2, band interpolation and Boltzmann transport (10 atoms, 6 bands, 3,780 irreducible k-points): 93 s on 32 vCPUs (AMD EPYC).", "Together these used 3.4 vCPU-hours."]}}